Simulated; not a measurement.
{"formula": "KNa2Sn2I7", "space_group": "Imm2", "property": "Bader charges", "method": {"name": "r²SCAN+rVV10, with Bader's analysis of the density", "program": "our DFT code", "known_error": "In our tests on over 100 crystals, our DFT code's and VASP's mean charges of an element differed by 0.01 e in the median, and by about 0.3 e at most, in perchlorates, where our DFT code's match a calculation with all the electrons."}, "notes": ["Sites are numbered by element in the order of the structure's list, and are given only where an element's atoms differ by 0.05 e or more.", "A Bader charge is not an oxidation state: in a salt it's usually smaller, and in an alloy it also counts how the atoms share the space.", "Our own script averages the atoms' charges, and gives any maximum of the density on a bond between two like atoms of a non-metal or metalloid to those atoms.", "The values leave out spin–orbit coupling.", "The remaining notes are on the crystal's structure and ground state.", "With spin–orbit coupling a gap in r²SCAN+rVV10 is usually too narrow, so it needn't be nearer the real one than the gap without."], "caution": "The crystal's structure or ground state is in some doubt; see the notes after the results.", "values": {"mean_charges_e": {"K": 0.89, "Na": 0.86, "Sn": 0.96, "I": -0.65}, "charges_of_unlike_sites_e": {"I1": -0.62, "I2": -0.63, "I3": -0.73, "I4": -0.61}, "mean_basin_volumes_Å3": {"K": 25.5, "Na": 10.0, "Sn": 24.8, "I": 53.0}}, "structure": {"cell": {"a": 6.275, "b": 24.653, "c": 6.331}, "sites": [["K", "2a", 0, 0, 0], ["Na", "4d", 0, 0.2515, 0.3567], ["Sn", "4d", 0, 0.3753, 0.8685], ["I", "2b", 0, 0.5, 0.8173], ["I", "4d", 0, 0.1202, 0.3498], ["I", "4d", 0, 0.2469, 0.857], ["I", "4d", 0, 0.3821, 0.3401]], "relaxed_in": "r²SCAN+rVV10", "starting_structure": "a calculated one from the Alexandria database"}, "ground_state": {"method": "r²SCAN+rVV10", "program": "our DFT code", "energy_above_hull_meV_per_atom": 45, "magnetic_order": "none"}, "notes_on_the_results": {"notes": ["The basins leave out 5% of the cell, where the density is under 0.001 electrons per bohr³.", "The remaining notes are on the crystal's structure and ground state.", "At its size, the gap in r²SCAN+rVV10 is typically 20 to 40% too narrow, by our tests, and can be under half the real one."]}, "run_times": {"this_property": ["Our DFT code, r²SCAN+rVV10 single point with Bader charges (12 atoms, 72 k-points): 1.8 min on 4 vCPUs (Intel Xeon)."]}}